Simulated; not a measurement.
{"formula": "Ca2Ag5Zn4", "space_group": "Immm", "property": "orbital make-up of the electronic states", "method": {"name": "r²SCAN, with Löwdin's projections of the states", "program": "our DFT code", "known_error": "In our tests on 61 crystals, our DFT code and VASP agreed within 0.05 eV on a centre and 1 point on a share nine times in ten, but another choice of orbitals often changes a share by 10 to 60% of itself, and typically moves a centre by 0.1 eV, or by 0.3 for an early metal's d and 0.7 for a metal's p."}, "notes": ["Our DFT code projects the states on free atoms' orbitals, made orthogonal by Löwdin's method, and our own script averages over energy, so counts and shares are approximate.", "A shell's centre is the mean energy of the middle 80% of its filled states, over all its element's atoms, and its marks are the means around their 10% and 90% points. Its count includes its share of the bonds, so a formally empty shell has one too.", "In our tests against measurement (in arXiv:1505.05245 and arXiv:2007.11150), r²SCAN put the d states of Zn and Cd 1.6 to 3.2 eV too high.", "Energies are from the Fermi level, and states are counted down to −12 eV, or −17 for Zn 3d. A shell may have gaps between its marks, so its centre is a mean and needn't be a level. Weight in a distant band can pull a mark far out, and the centre too.", "Densities of states are of both spins, and are converged to about 5%, except beside narrow peaks and in dips. Those at the Fermi level are averaged over about 0.1 eV, so beside a steep edge they take in its tail.", "The empty d shell of Ca is projected on for the shares, and not for the counts.", "The d shell of Ca is wide enough to take in part of the neighbours' states, so its weight at the Fermi level can be too high."], "caution": "Some of these results are doubtful; see the notes after them.", "structure": {"cell": {"a": 5.603, "b": 8.981, "c": 8.675}, "sites": [["Ca", "4i", 0, 0, 0.234], ["Ag", "2b", 0, 0.5, 0.5], ["Ag", "8n", 0.2486, 0.2793, 0], ["Zn", "8l", 0, 0.3411, 0.2516]], "relaxed_in": "r²SCAN", "starting_structure": "a calculated one from the Alexandria database"}, "values": {"filled_shells": {"Ag 4d": {"electrons_per_atom": 9.9, "centre_eV": -5.05, "lower_mark_eV": -6.3, "upper_mark_eV": -4.1}, "Zn 3d": {"electrons_per_atom": 10.0, "centre_eV": -7.51, "lower_mark_eV": -7.7, "upper_mark_eV": -6.9}}, "states_at_the_fermi_level_per_eV_per_atom": 0.32, "mean_states_per_eV_per_atom_in_ranges_from_the_fermi_level": {"−1.5 to 0 eV": 0.34, "−0.3 to 0 eV": 0.35, "0 to 0.3 eV": 0.36, "0 to 1.5 eV": 0.39}, "shares_at_the_fermi_level_percent": {"Ca 3d": 22, "Ag 4d": 5, "Zn 3d": 1, "the rest": 72}, "states_at_the_fermi_level_per_eV_per_atom_of_its_element": {"Ca 3d": 0.39, "Ag 4d": 0.037, "Zn 3d": 0.005}}, "ground_state": {"method": "r²SCAN", "program": "our DFT code", "energy_above_hull_meV_per_atom": 76, "magnetic_order": "none"}, "notes_on_the_results": {"notes": ["Within 1.5 eV of the Fermi level the density of states, per eV and atom and averaged over about 0.1 eV, is highest (0.47) at +1.05 eV. Within 1.5 eV of the Fermi level it is lowest (0.26) at the lower end of that range.", "The rest of the states lies in shells that aren't named, such as most elements' outer s, or in no orbital, as between the atoms. At the Fermi level it is so large that the named shells are a poor description. Most metals' empty p shells aren't projected on, so their neighbours' counts and shares take in part of that weight."]}, "run_times": {"this_property": ["Our DFT code, r²SCAN single point with density of states, 2 runs (11 atoms, 8×8×8 k-mesh, 14×14×14 k-mesh for the density of states): 27 to 87 s each on 16 vCPUs.", "Of these, the runs added for the analysis of the shells (methods run: r²SCAN) used 23 vCPU-minutes.", "Of these, the runs added for the analysis of the Fermi level (methods run: r²SCAN) used 7.2 vCPU-minutes.", "A calculation may also rest on runs that weren't added for it."]}}